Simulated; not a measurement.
{"formula": "Ba3SrGe2O8", "space_group": "P-3m1", "property": "band gap under pressure", "method": {"name": "r²SCAN, from cells of slightly less and more volume with the shape and atoms relaxed, at 0 K", "program": "dft", "known_error": "In our tests of r²SCAN on nine mostly stiff crystals without moments, the gap's dE/d ln V was on average 1.0 eV from the measured one and its dE/dP 7 meV per GPa, though a soft crystal's error per GPa can be many times that."}, "notes": ["The remaining notes are on the crystal's structure and ground state.", "The gap in r²SCAN is typically 20 to 30% too narrow, by our tests."], "values": {"gap_slope_with_pressure_meV_per_GPa": 77.8, "gap_slope_with_log_volume_eV": -5.8, "least_direct_gap_slope_with_log_volume_eV": -5.8, "hydrostatic_bulk_modulus_GPa": 74.5}, "structure": {"cell": {"a": 5.999, "c": 7.609}, "sites": [["Ba", "1a", 0, 0, 0], ["Ba", "2d", "1/3", "2/3", 0.3351], ["Sr", "1b", 0, 0, 0.5], ["Ge", "2d", "1/3", "2/3", 0.794], ["O", "2d", "1/3", "2/3", 0.0207], ["O", "6i", 0.1771, 0.8229, 0.7026]], "relaxed_in": "r²SCAN", "starting_structure": "a calculated one from the Alexandria database"}, "ground_state": {"method": "r²SCAN", "program": "dft", "energy_above_hull_meV_per_atom": 36, "band_gap_eV": 4.91, "magnetic_order": "none"}, "notes_on_the_results": {"notes": ["With 2% less and more volume (steps of 0.02 in ln V), and the shape and atoms relaxed, the pressure changes by +1.56 and −1.42 GPa, which is a bulk modulus of 74.5 GPa. Each 1% of volume changes a by 0.37% and c by 0.26%.", "The r²SCAN gap changes by +116 meV when squeezed and by −116 meV when stretched, so dE/d ln V is −5.80 eV and dE/dP is 77.8 meV per GPa.", "The gap stays direct, so the least direct gap has nearly the same slope."]}, "run_times": {"this_property": ["r²SCAN relaxation in a fixed cell, 7 runs (14 atoms, 240 k-points): from 5 s (1 step) to 14 s (4 steps) on 16 vCPUs (AMD EPYC), summing to 76 s.", "r²SCAN single point with band energies, 3 runs (14 atoms, bands at 35 k-points): from 10 s (48 k-points) to 14 s (36 k-points) on 4 vCPUs (AMD EPYC), summing to 35 s.", "Together these used 23 vCPU-minutes."]}}